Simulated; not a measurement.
{"formula": "LaY3Ag4", "space_group": "P4/mmm", "property": "optical response and colour of a metal", "method": {"name": "r²SCAN", "program": "dft", "known_error": "In our tests on 21 metals, its reflectance near 633 nm missed the measured one by 4 percentage points in the median, but by 19 to 28 in copper, TiN and AuAl₂, and in an earlier test by 38 in VN."}, "notes": ["The spectrum is that of independent particles, without local fields or spin–orbit coupling. The free electrons' damping isn't calculated, but taken as 0.1 eV. The transitions between bands are smeared by 0.1 eV, and their lifetimes, which would smooth peaks and dips, are left out.", "A reflectance is a flat surface's at normal incidence, and the colour is that of its mirror reflection in daylight. They and ε are means over polarisations. The film is free-standing and has that mean ε, and the sunlight is AM1.5G. The sphere is far smaller than the wavelength, and a value for a range is a mean over photon energy. The dip is the lowest clear local minimum from 390 to 750 nm, and its place is only rough.", "r²SCAN puts the filled d bands of Ag too high, so any transitions from them begin too low, in a true metal by some tenths of an eV. These are the figures of the magnetic order that is given, and can change much with that order. The plasma energy and colour can be far off if the moments are false. r²SCAN misplaces the f levels of La, so the transitions from or to them are unreliable.", "The lowest plasmon is taken as the first energy at which ε₁ rises through zero with an ε₂ under 2, or under 5 if that zero is sharp. The strongest peak of energy loss can lie far higher. Over 8 eV ε₁ often grazes zero, so the plasmon can be many eV wide, and another zero could have counted. Its energy hasn't been tested against measurement."], "caution": "The crystal's structure or ground state is in some doubt; see the notes after the results.", "structure": {"cell": {"a": 3.655, "c": 14.809}, "sites": [["La", "1a", 0, 0, 0], ["Y", "1b", 0, 0, 0.5], ["Y", "2g", 0, 0, 0.2571], ["Ag", "2h", 0.5, 0.5, 0.142], ["Ag", "2h", 0.5, 0.5, 0.3779]], "relaxed_in": "r²SCAN", "starting_structure": "a guess, made by putting other elements into another crystal's structure, and relaxing or resizing it with learned potentials"}, "values": {"unscreened_plasma_energy_of_free_electrons_eV": 4.64, "least_unscreened_plasma_energy_over_polarisations_eV": 4.01, "polarisation_of_plasmon_and_onset": "across c", "lowest_plasmon_eV": 11.27, "interband_onset_eV": null, "reflectance_percent": {"450 nm": 44, "550 nm": 39, "633 nm": 54, "650 nm": 56}, "permittivity_at_633_nm": {"ε1": -4.4, "ε2": 7.4}, "dip_in_reflectance": {"wavelength_nm": 520, "reflectance_percent": 37}, "interband_ε2": {"0.5 eV": 58, "0.75 eV": 45, "1 eV": 29, "1.25 eV": 12, "1.5 eV": 9.5, "2 eV": 6.9, "3 eV": 6.4, "5 eV": 5.7}, "plasmonic_quality_−ε1/ε2_at_633_nm": 0.6, "colour_CIELAB": {"L*": 71, "a*": 11, "b*": -1, "C*": 11}, "sunlight_absorbed_by_an_opaque_piece_percent": 39, "daylight_through_a_10_nm_film_percent": 49, "width_of_hyperbolic_range_eV": 0.0, "absorption_of_a_small_sphere_in_water_um2_per_um3": {"400 to 700 nm": 31, "700 to 1350 nm": 7.3}, "mean_interband_ε2_from_800_to_2500_nm": 29}, "ground_state": {"method": "r²SCAN", "program": "dft", "energy_above_hull_meV_per_atom": 4, "magnetic_order": "ferromagnetic", "kind_of_order_is_decided_in_this_method": false}, "notes_on_the_results": {"notes": ["The free electrons' plasma energy is 4.64 eV (4.9 across c and 4.0 along c). The plasmon is given for light polarised across c, where the crystal conducts best. That polarisation's ε₁ first rises through zero at 2.36 eV, but with an ε₂ of 7.6 that is too damped to count as a plasmon. The lowest zero that is sharp, or has little loss, is the plasmon at 11.27 eV.", "Up to 8 eV, the mean ε₂ of the transitions between bands has local peaks of 9.7 at 2.6 eV and 6.8 at 6.2 eV. For light polarised across c, the ε₂ of the transitions between bands is already over 1 at 0.3 eV, the lowest energy that is looked at, so no onset is given. A clear window, in which it stays under 1 just above the plasmon, is looked for only where the plasmon lies under 5 eV.", "Between 0.5 and 5 eV, a small sphere of it in water absorbs with its most prominent peak at 2.12 eV, where its cross-section for each volume is 32 μm² per μm³ and ε is −2.2 + 6.5i. By 5 eV that cross-section has risen further, to 57. The sphere's plasmon needs ε₁ near −3.5 and a small ε₂.", "From 4.48 eV to 4.71 eV, ε₁ is negative for one polarisation and positive for another, and that is the widest of several such stretches. But to count as hyperbolic it has to be larger in size than ε₂ in both, and no such range is 0.05 eV wide. Within that stretch it comes nearest at 4.60 eV, where ε is −0.25 + 6.1i across c and 0.32 + 5.8i along c.", "The remaining notes are on the crystal's structure and ground state.", "The magnetic order is undecided, since the lowest states are too close to rank with confidence. DFT often gives a metal weak moments that the real one lacks, so this one's may not be real."]}, "run_times": {"this_property": ["r²SCAN single point with independent-particle optics (8 atoms, 484 k-points, 242-point k-mesh for the optics, 146 bands, k·p interpolation between the k-points, spin-polarised): 2.9 min on 4 vCPUs (AMD EPYC)."]}}